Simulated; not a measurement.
{"formula": "Pd2PtAu", "space_group": "P4/mmm", "property": "phonon-limited electrical resistivity", "method": {"name": "An attempt at harmonic phonons and their coupling to each spin's electrons by linear response in PBEsol, without spin–orbit coupling", "program": "dft", "known_error": "It leaves out magnons and disorder of the spins, and in our tests it gave 0.24 to 0.79 times the measured resistivities of seven magnets that are ordered at 300 K, and Fe's current a polarisation of 21%, against 77% measured in a film (arXiv:2412.20531)."}, "notes": ["It's in PBEsol since we don't run r²SCAN's linear response on magnets.", "The remaining notes are on the crystal's structure and ground state.", "The magnetic orders were compared without spin–orbit coupling, which is strong on Pt, and can change which is lowest."], "caution": "The crystal's structure or ground state is in some doubt; see the notes after the results.", "structure": {"cell": {"a": 2.805, "c": 7.949}, "sites": [["Pd", "2g", 0, 0, 0.2425], ["Pt", "1c", 0.5, 0.5, 0], ["Au", "1d", 0.5, 0.5, 0.5]], "relaxed_in": "r²SCAN", "starting_structure": "a calculated one from the Alexandria database"}, "values": {"resistivity_300K_microohm_cm": null}, "ground_state": {"method": "r²SCAN", "program": "dft", "energy_above_hull_meV_per_atom": 24, "magnetic_order": "ferromagnetic", "kind_of_order_is_decided_in_this_method": false}, "notes_on_the_results": {"notes": ["No value is given. PBEsol loses its moments, so the response would be of another state than the ground state's. Either state may be the real one.", "The remaining notes are on the crystal's structure and ground state.", "The magnetic order is undecided, since the lowest states are too close to rank with confidence. DFT often gives a metal weak moments that the real one lacks, so this one's may not be real.", "Spin–orbit coupling takes the ground state's density of states at the Fermi level from 0.97 to 1.31 per eV per atom. So large a change may come from a sharp peak, and is then unreliable.", "Spin–orbit coupling takes the ground state's largest spin moment from 0.32 to 0.09 μB."]}, "run_times": {"this_property": ["PBEsol single point (4 atoms, 128 k-points, spin-polarised): 7 s on 4 vCPUs (Intel Xeon).", "PBEsol relaxation, 2 runs (4 atoms): 18 s (588 k-points, spin-polarised, 5 steps) and 33 s (3,468 k-points, 7 steps) on 4 vCPUs (Intel Xeon).", "PBEsol relaxation (4 atoms, 3,468 k-points, spin-polarised, 2 steps): 22 s on 16 vCPUs (Intel Xeon).", "Together these used 9.7 vCPU-minutes."]}}